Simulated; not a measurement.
{"formula": "Sr2AlVO6", "space_group": "Fm-3m", "property": "refractive index and optical absorption", "method": {"name": "r²SCAN by independent particles, moved to HSE06's gap, without excitons, local fields, phonons or spin–orbit coupling", "program": "dft", "known_error": "In our tests on 54 crystals with direct gaps over 1.2 eV, it missed the refractive index measured below the gap by 3% on average, while Abbe numbers were about a quarter too high, and absorption near the edge was often only half the measured."}, "notes": ["The onsets share the error of HSE06's gap. In our tests on 25 oxides of early transition metals to which it gave 2 to 4 eV, HSE06 missed the measured gap, mostly an edge of absorption, by 0.4 eV on average, and was usually too wide.", "The remaining notes are on the crystal's structure and ground state.", "The gap in r²SCAN is typically 20 to 30% too narrow, by our tests."], "caution": "Some of these results are doubtful; see the notes after them.", "values": {"refractive_index_at_long_wavelengths": 2.33, "electronic_permittivity": 5.45, "refractive_index_at_589_nm": 2.53, "abbe_number": null, "onset_of_direct_absorption_at_1_per_μm_eV": 2.75, "onset_above_band_gap_eV": 0.18, "onset_of_direct_absorption_at_10_per_μm_eV": 3.24, "direct_absorption_at_589_nm_per_μm": 0, "efficiency_of_an_ideal_solar_cell_0.5_μm_thick_by_direct_absorption_percent": 7.4}, "structure": {"cell": {"a": 7.591}, "sites": [["Sr", "8c", 0.25, 0.25, 0.25], ["Al", "4a", 0, 0, 0], ["V", "4b", 0.5, 0.5, 0.5], ["O", "24e", 0.252, 0, 0]], "relaxed_in": "r²SCAN", "starting_structure": "a calculated one from the Open Quantum Materials Database"}, "ground_state": {"method": "r²SCAN", "program": "dft", "energy_above_hull_meV_per_atom": 78, "magnetic_order": "none"}, "notes_on_the_results": {"notes": ["Every transition is moved up by 1.05 eV, which makes the least direct gap 2.67 eV, as in HSE06. The band gap in HSE06 is 2.58 eV, and without phonons nothing is absorbed between the two.", "The transition across r²SCAN's least direct gap, at X, is forbidden or nearly so: its Kane energy 2|p|²/m is under 0.01 eV. The first transition at that point whose mean Kane energy is 1 eV or more lies 0.97 eV higher.", "Up to 10 eV, the mean ε₂, smoothed by 0.1 eV, has peaks of 12 at 3.8 eV and 4.1 at 6.7 eV.", "The index rises by 0.2119 from 656 to 486 nm, for an Abbe number of 7.2, which doesn't count, since the crystal absorbs at or near those wavelengths.", "Sunlight (AM1.5G) offers 5.3 mA/cm² above the band gap of 2.58 eV, of which a film 500 nm thick on a mirror, with no reflection at its front, absorbs 3.5 by direct transitions. With only the radiative loss of a perfect absorber with that gap, a film's efficiency would be 7.4%."]}, "run_times": {"this_property": ["HSE06 single point with band energies (10 atoms, 5×5×5 k-mesh, bands at 3 k-points): 12 s on 16 vCPUs (AMD EPYC).", "r²SCAN single point with independent-particle optics (10 atoms, 6×6×6 k-mesh, 78 bands, k·p interpolation between the k-points): 22 s on 4 vCPUs (AMD EPYC).", "r²SCAN single point with independent-particle optics (10 atoms, 6×6×6 k-mesh, 1 k-point for the optics, 30 empty bands): 7 s on 4 vCPUs (AMD EPYC).", "Together these used 5.1 vCPU-minutes."]}}